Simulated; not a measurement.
{"material": "amorphous SiO₂/largely crystalline HfO₂ with an oxide layer of 50% Dy and 50% Nd", "family": "dipole layers between amorphous silica and largely crystalline hafnia", "design": {"dopant": "Dy", "codopant": "Nd", "share": 50}, "added_cations_1e14_per_cm2": {"Dy": 3.63, "Nd": 3.63}, "method": "Learned potentials made this structure. NEP89 quenched the two films, and PET-MAD relaxed them, and then, with every mass set to 25 u, melted the middle of the stack at 5000 K, held it at 3200 K for 4.5 ps, cooled it to 1400 K in 9 ps and then to 100 K, and relaxed it. r²SCAN in our DFT code at 500 eV (PAW, Γ point, dipole correction) then relaxed it for up to 12 steps, towards 0.12 eV/Å. Atoms tagged 0 stayed where the potentials put them, and those tagged 2 moved as one body. The undoped stacks' and crystalline oxides' values were calculated beforehand in our DFT code, with the same PAW files. A threshold shift is the vacuum step of a blank, which is the same stack with a layer of HfO₂, less this stack's. The learned potential is poor for open 4f shells, so it melted Y in place of Dy, and only the DFT relaxation tells the two apart. There Dy is trivalent, with its 4f electrons held in the core, so their levels are left out of the gap. The learned potential is poor for open 4f shells, so it melted La in place of Nd, and only the DFT relaxation tells the two apart. There Nd is trivalent, with its 4f electrons held in the core, so their levels are left out of the gap.", "check_against_measurements": "This method missed its check: for six elements, differences between mean shifts were 0.32 V off, where 0.25 was allowed and predicting no change gives 0.44. That supports a large change's direction, and not its size. The other quantities are unchecked. Measured with Dy alone, in other stacks: about −0.25 V from a 1 nm cap, of which an unknown share reached the interface (Van Elshocht et al., Journal of Vacuum Science and Technology B 27, 209, 2009). No measured shift was compared for Nd.", "limits": "There is no silicon channel, gate metal or fixed charge, and the layer was put at the interface by hand. The potentials have no explicit long-range electrostatics. PET-MAD's energies favour large dipoles more than r²SCAN's do, so it probably exaggerates differences between layers. The slab's free faces can set its gap. The melt's height is fixed by an assumed volume for each oxide, which the added thickness mostly repeats.", "note": "This is one small glass. Its step scatters from glass to glass by 0.6 to 1.2 V, depending on the layer, so only the mean of many is a prediction. A state's shares are as our DFT code divides it among the atoms, and another division would give other shares.", "caution": "Some of these results are doubtful; see the notes after them.", "zero_of_the_shifts": "The blank only adds HfO₂ to HfO₂, which should shift nothing, yet its vacuum step lies 0.26 ± 0.05 V from that of the stack with no layer, for an unknown cause. So the zero of these shifts is unsure by about that much, and those from the blank were mostly more negative than the measured ones.", "threshold_shift_of_all_cells_V": {"mean": -0.592, "standard_error": 0.069, "cells": 128, "mean_from_the_stack_with_no_layer": -0.327}, "r2SCAN": {"vacuum_step_hafnia_less_silica_eV": -1.296, "slab_gap_eV": 3.987, "highest_filled_state_shares": {"Si": 0.02, "O": 0.95, "Hf": 0.01, "Nd": 0.0, "Dy": 0.01}, "lowest_empty_state_shares": {"Si": 0.0, "O": 0.4, "Hf": 0.6, "Nd": 0.0, "Dy": 0.0}, "threshold_shift_V": -0.482, "largest_force_left_eV_per_angstrom": 0.11, "dopants": {"Dy": {"effective_coordination_number": 5.97, "oxygen_bond_angstrom": 2.3, "share_of_its_oxygens_on_Si": 0.41, "share_of_its_oxygens_on_Hf": 0.5}, "Nd": {"effective_coordination_number": 6.01, "oxygen_bond_angstrom": 2.418, "share_of_its_oxygens_on_Si": 0.59, "share_of_its_oxygens_on_Hf": 0.36}}, "Si_O_Si_bridges": 42, "oxygens_on_one_Si": 12, "O_O_bonds": 0}, "structure_from_the_learned_potentials": {"cell_angstrom": [10.5, 10.5, 29.0], "elements": "Si O O Si O O O O O O O O O O Si O O O O Si O Si O Si O O O Si O O Si O Si Si O O O O O Si O O Si Si Si Si Si O O O O O O Si Si O O O Si Si Si Si O O O O O O Si Si O O O O O Hf O O Hf Hf O O O Hf Hf O Hf O Hf O O Hf O O O O O O O O O O Hf Hf O Hf O Hf Hf Hf O O Hf O O O O O O O O Hf O O O O O O Hf O O Hf O Hf Hf O Hf O Hf Hf Hf O O O O O Nd Dy Nd Nd O O Dy Dy Nd O O O O O O O Dy O", "tags": "01100000110010110111111101010010011001101110101111100110110000110000011012222112121222122211122222122121112111112111221112112121122211112221212211111111111111111111", "positions_angstrom": [[5.218, 5.362, 7.894], [0.261, 5.548, 14.112], [8.361, 3.552, 9.194], [4.324, 3.213, 6.005], [1.137, 1.319, 5.821], [6.629, 0.207, 6.023], [0.399, 10.289, 7.975], [4.559, 6.758, 7.335], [1.307, 1.435, 14.499], [1.26, 0.327, 11.834], [2.836, 3.386, 5.363], [2.194, 7.564, 6.551], [0.747, 8.442, 10.028], [7.838, 1.337, 8.14], [1.086, 2.914, 9.143], [8.553, 5.924, 9.757], [4.456, 1.588, 6.134], [8.73, 9.056, 9.486], [7.093, 7.356, 11.038], [2.46, 1.204, 11.328], [5.738, 5.635, 9.421], [4.441, 9.842, 9.335], [3.666, 0.207, 10.507], [8.062, 0.904, 12.138], [0.028, 6.51, 5.402], [0.756, 6.232, 11.521], [10.154, 7.907, 7.556], [0.783, 7.856, 11.558], [5.563, 3.87, 5.129], [4.366, 4.037, 7.427], [2.906, 1.406, 14.316], [4.326, 9.26, 6.182], [7.028, 4.199, 5.831], [9.387, 4.792, 8.982], [10.191, 8.367, 12.625], [3.38, 8.829, 8.547], [7.637, 2.713, 6.039], [5.776, 9.211, 10.077], [7.496, 9.887, 11.755], [1.472, 2.885, 6.099], [6.942, 4.607, 11.465], [8.95, 0.905, 13.464], [7.053, 5.823, 10.421], [0.607, 7.782, 6.233], [1.201, 5.268, 12.764], [0.201, 0.11, 6.354], [7.406, 8.859, 10.463], [6.782, 6.402, 14.967], [0.388, 4.361, 9.473], [6.731, 1.891, 12.298], [2.276, 8.246, 12.205], [1.792, 2.91, 7.691], [9.182, 0.542, 6.042], [6.706, 3.561, 12.724], [8.769, 2.002, 9.272], [9.522, 5.233, 7.452], [8.701, 1.404, 10.75], [2.143, 2.36, 10.226], [10.381, 8.952, 8.788], [7.81, 1.194, 6.539], [5.103, 0.162, 6.575], [3.623, 8.076, 7.121], [10.326, 1.934, 8.921], [1.04, 3.72, 12.508], [5.194, 0.178, 8.183], [0.514, 9.245, 5.518], [6.644, 5.122, 7.126], [0.252, 3.848, 5.626], [9.777, 5.136, 5.865], [2.905, 7.418, 13.511], [3.349, 1.728, 12.66], [8.309, 4.967, 5.143], [0.279, 4.485, 20.183], [5.478, 8.52, 22.046], [5.479, 5.801, 21.862], [1.981, 7.055, 23.444], [1.98, 5.802, 21.862], [1.998, 2.018, 18.222], [9.058, 5.708, 19.782], [5.476, 1.8, 23.435], [5.505, 10.082, 18.147], [3.726, 0.507, 23.8], [4.272, 8.127, 16.496], [7.227, 9.638, 22.332], [0.228, 4.393, 22.35], [1.975, 3.275, 22.053], [3.713, 8.783, 18.219], [7.224, 2.947, 23.87], [8.975, 1.8, 23.438], [8.978, 3.278, 22.057], [3.749, 4.741, 16.217], [3.453, 3.099, 17.324], [6.899, 2.657, 16.383], [7.227, 8.202, 23.866], [1.971, 0.551, 21.849], [8.982, 5.806, 21.868], [8.974, 0.553, 21.849], [1.98, 8.522, 22.046], [7.155, 9.879, 20.23], [0.226, 2.946, 23.871], [5.476, 0.549, 21.848], [7.564, 6.944, 19.348], [3.728, 4.39, 22.342], [0.21, 3.216, 18.212], [1.918, 4.572, 18.137], [5.62, 5.74, 19.639], [3.729, 8.203, 23.865], [1.885, 5.808, 19.701], [5.742, 8.051, 15.241], [7.295, 3.249, 18.199], [5.143, 7.646, 19.182], [3.775, 4.992, 20.156], [5.479, 7.054, 23.445], [1.981, 9.871, 18.066], [7.265, 1.84, 19.684], [4.829, 2.354, 18.628], [7.224, 0.505, 23.805], [3.731, 5.758, 23.817], [2.696, 5.805, 13.258], [8.974, 4.434, 18.215], [0.13, 1.847, 19.873], [3.729, 9.638, 22.328], [7.221, 4.545, 20.254], [3.656, 2.144, 15.547], [7.229, 5.759, 23.822], [5.99, 4.815, 17.912], [8.979, 8.524, 22.054], [0.215, 9.83, 20.146], [8.994, 0.666, 19.647], [5.478, 3.274, 22.051], [0.236, 5.759, 23.825], [1.974, 1.8, 23.437], [7.26, 8.501, 16.583], [5.496, 0.807, 19.722], [6.993, 8.659, 18.555], [10.394, 6.823, 16.661], [0.23, 9.64, 22.33], [0.223, 0.505, 23.805], [8.981, 7.057, 23.45], [1.76, 0.59, 19.68], [7.228, 4.392, 22.347], [2.386, 7.278, 18.445], [3.726, 2.948, 23.866], [0.233, 8.203, 23.864], [4.467, 7.856, 13.564], [7.899, 3.796, 13.787], [4.996, 10.165, 12.703], [5.857, 4.434, 15.394], [9.183, 7.241, 14.811], [10.113, 3.068, 14.187], [9.101, 1.837, 17.835], [8.809, 9.687, 18.251], [0.92, 9.827, 13.862], [0.251, 8.485, 17.984], [8.075, 0.293, 15.898], [0.518, 3.65, 16.265], [0.071, 6.982, 19.609], [6.4, 9.779, 14.439], [9.862, 9.42, 15.464], [3.275, 10.317, 14.255], [1.941, 7.777, 14.758], [5.318, 3.823, 13.438], [1.674, 5.691, 16.023], [3.685, 10.193, 20.108]]}, "structure_after_r2SCAN": {"cell_angstrom": [10.5, 10.5, 29.0], "elements": "Si O O Si O O O O O O O O O O Si O O O O Si O Si O Si O O O Si O O Si O Si Si O O O O O Si O O Si Si Si Si Si O O O O O O Si Si O O O Si Si Si Si O O O O O O Si Si O O O O O Hf O O Hf Hf O O O Hf Hf O Hf O Hf O O Hf O O O O O O O O O O Hf Hf O Hf O Hf Hf Hf O O Hf O O O O O O O O Hf O O O O O O Hf O O Hf O Hf Hf O Hf O Hf Hf Hf O O O O O Nd Dy Nd Nd O O Dy Dy Nd O O O O O O O Dy O", "tags": "01100000110010110111111101010010011001101110101111100110110000110000011012222112121222122211122222122121112111112111221112112121122211112221212211111111111111111111", "positions_angstrom": [[5.218, 5.362, 7.894], [0.34, 5.58, 13.879], [8.369, 3.554, 9.183], [4.324, 3.213, 6.005], [1.137, 1.319, 5.821], [6.629, 0.207, 6.023], [0.399, 10.289, 7.975], [4.559, 6.758, 7.335], [1.389, 1.47, 14.373], [1.289, 0.368, 11.761], [2.836, 3.386, 5.363], [2.194, 7.564, 6.551], [0.804, 8.495, 9.98], [7.838, 1.337, 8.14], [1.088, 2.92, 9.129], [8.572, 5.945, 9.727], [4.456, 1.588, 6.134], [8.745, 9.044, 9.467], [7.109, 7.348, 11.02], [2.501, 1.22, 11.253], [5.738, 5.66, 9.406], [4.454, 9.826, 9.322], [3.698, 0.212, 10.474], [8.119, 0.884, 12.095], [0.028, 6.51, 5.402], [0.888, 6.269, 11.344], [10.154, 7.907, 7.556], [0.865, 7.881, 11.475], [5.563, 3.87, 5.129], [4.366, 4.037, 7.427], [2.988, 1.458, 14.205], [4.326, 9.26, 6.182], [7.028, 4.199, 5.831], [9.394, 4.792, 8.975], [10.279, 8.352, 12.564], [3.38, 8.829, 8.547], [7.637, 2.713, 6.039], [5.794, 9.222, 10.08], [7.553, 9.876, 11.72], [1.472, 2.885, 6.099], [6.992, 4.56, 11.347], [9.024, 0.943, 13.415], [7.069, 5.829, 10.377], [0.607, 7.782, 6.233], [1.33, 5.306, 12.579], [0.201, 0.11, 6.354], [7.422, 8.844, 10.443], [7.007, 6.459, 14.602], [0.388, 4.358, 9.476], [6.758, 1.834, 12.205], [2.351, 8.315, 12.074], [1.792, 2.91, 7.691], [9.182, 0.542, 6.042], [6.782, 3.516, 12.594], [8.786, 2.008, 9.25], [9.522, 5.233, 7.452], [8.782, 1.411, 10.733], [2.191, 2.368, 10.156], [10.381, 8.952, 8.788], [7.81, 1.194, 6.539], [5.103, 0.162, 6.575], [3.623, 8.076, 7.121], [10.334, 1.945, 8.874], [1.202, 3.754, 12.333], [5.194, 0.178, 8.183], [0.514, 9.245, 5.518], [6.644, 5.122, 7.126], [0.252, 3.848, 5.626], [9.777, 5.136, 5.865], [3.057, 7.492, 13.327], [3.426, 1.759, 12.55], [8.309, 4.967, 5.143], [0.418, 4.558, 19.812], [5.621, 8.592, 21.663], [5.622, 5.873, 21.478], [2.124, 7.127, 23.06], [2.124, 5.874, 21.478], [2.175, 2.135, 17.94], [9.206, 5.791, 19.395], [5.619, 1.872, 23.052], [5.681, 10.155, 17.748], [3.869, 0.579, 23.416], [4.524, 8.082, 16.181], [7.37, 9.709, 21.949], [0.372, 4.464, 21.966], [2.118, 3.347, 21.67], [3.867, 8.848, 17.825], [7.368, 3.019, 23.486], [9.118, 1.872, 23.054], [9.121, 3.35, 21.673], [3.922, 4.84, 15.928], [3.635, 3.265, 17.106], [7.013, 2.681, 16.115], [7.37, 8.273, 23.482], [2.114, 0.623, 21.465], [9.125, 5.878, 21.485], [9.118, 0.625, 21.466], [2.123, 8.594, 21.662], [7.293, 9.91, 19.864], [0.369, 3.018, 23.488], [5.619, 0.621, 21.464], [7.679, 6.992, 18.995], [3.871, 4.462, 21.959], [0.346, 3.268, 17.889], [2.037, 4.66, 17.785], [5.756, 5.824, 19.282], [3.873, 8.275, 23.481], [2.006, 5.911, 19.328], [5.954, 8.108, 14.903], [7.432, 3.29, 17.909], [5.272, 7.729, 18.845], [3.906, 5.052, 19.762], [5.622, 7.125, 23.061], [2.146, 9.961, 17.661], [7.423, 1.869, 19.368], [5.022, 2.453, 18.37], [7.368, 0.577, 23.421], [3.874, 5.83, 23.433], [2.812, 5.874, 13.097], [9.107, 4.482, 17.872], [0.275, 1.896, 19.524], [3.872, 9.71, 21.945], [7.358, 4.603, 19.881], [3.758, 2.215, 15.396], [7.372, 5.83, 23.439], [6.126, 4.877, 17.569], [9.122, 8.596, 21.671], [0.37, 9.886, 19.759], [9.149, 0.714, 19.294], [5.622, 3.346, 21.667], [0.379, 5.831, 23.442], [2.118, 1.872, 23.053], [7.485, 8.5, 16.238], [5.649, 0.847, 19.357], [7.125, 8.702, 18.199], [10.52, 6.807, 16.409], [0.373, 9.712, 21.947], [0.366, 0.577, 23.422], [9.124, 7.129, 23.067], [1.917, 0.643, 19.295], [7.371, 4.464, 21.964], [2.534, 7.361, 18.072], [3.869, 3.019, 23.482], [0.376, 8.275, 23.481], [4.608, 7.97, 13.281], [8.028, 3.746, 13.59], [5.066, 10.333, 12.572], [6.05, 4.526, 15.181], [9.305, 7.275, 14.609], [10.253, 3.105, 13.945], [9.238, 1.886, 17.498], [8.925, 9.748, 17.907], [1.073, 9.838, 13.779], [0.381, 8.588, 17.569], [8.2, 0.303, 15.686], [0.634, 3.71, 15.945], [0.209, 7.061, 19.234], [6.51, 9.923, 14.256], [10.065, 9.42, 15.356], [3.38, 10.374, 14.151], [2.134, 7.836, 14.608], [5.402, 3.795, 13.305], [1.81, 5.743, 15.718], [3.836, 10.228, 19.728]]}, "notes_on_the_results": {"known_limit": "Where our DFT code holds a lanthanide's 4f shell in the core, it uses pslibrary's PAW files with an added f projector. That projector was set by agreement with VASP, so a repeat in VASP isn't wholly independent. "}, "run_times": ["melt and quench of 2 cells with the learned potential PET-MAD, 64 runs (164 atoms): 3,372 to 6,911 s each on 4 vCPUs (AMD EPYC).", "r²SCAN relaxation in our DFT code, 128 runs (164 atoms): 130 to 1,704 s each on 16 vCPUs (AMD EPYC, Intel Xeon).", "HSE06 single point in our DFT code, 4 runs (164 atoms): 450 to 790 s each on 16 vCPUs (AMD EPYC)."]}